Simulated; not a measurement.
{"formula": "ZnSnAsP", "space_group": "I2_12_12_1", "property": "point defect", "of": {"defect": "Li on Zn's site"}, "method": {"name": "DD-RSH-CAM supercell at one k-point, with the atoms held where r²SCAN left them after a search in PBEsol, and corrected for its size", "program": "VASP 6.6.1, with our DFT code for the band gap and the permittivities, and pydefect 0.10.1 for the correction", "known_error": "Four deep acceptors' levels were 0.4 to 1.2 eV deeper than measured."}, "notes": ["Charges from +1 to −1 were calculated, in a supercell of 48 atoms whose images lie 10.8 Å apart. There, at one mean-value k-point, away from Γ, VASP relaxed eight defect structures with PBEsol, and then, with r²SCAN, the best at each charge that the defect held. A relaxation stops, often at its first step in the second functional, once it is predicted to gain under 4 meV more in the first or 8 meV in the second, and that gain is counted. One that runs out of steps may have up to 50 meV left. The size correction (after Kumagai and Oba) uses a static permittivity of 14.1 to 14.3 by axis.", "Only the nearest neighbours are listed, so longer bonds may be left out.", "A shallow level's depth isn't the hybrid's own, since the model takes its mass and permittivity from the study in r²SCAN."], "caution": "Some of these results are doubtful; see the notes after them.", "values": {"host_band_gap_eV": 1.22, "stable_charges": [0, -1], "transition_levels": [{"charges": "0/-1", "above_valence_band_eV": 0.02, "below_conduction_band_eV": 1.19, "kind": "shallow acceptor"}]}, "structure": {"cell": {"a": 5.737, "b": 5.766, "c": 11.557}, "sites": [["Zn", "4c", 0, 0.25, 0.1164], ["Sn", "4c", 0, 0.25, 0.6236], ["As", "4a", 0.779, 0, 0.25], ["P", "4b", 0.25, 0.0169, 0]], "relaxed_in": "r²SCAN", "starting_structure": "a calculated one, made by putting other elements into a structure from the Materials Project or the Crystallography Open Database and relaxing it with the learned potential PET-OMat"}, "ground_state": {"method": "r²SCAN", "program": "our DFT code", "energy_above_hull_meV_per_atom": 5, "magnetic_order": "none"}, "notes_on_the_results": {"notes": ["VASP then ran DD-RSH-CAM on two of the defect's structures and on the perfect cell, with the atoms held. Those are the states that were stable in r²SCAN or might become so, and the hybrid hasn't tested any other charge. The valence-band top is the perfect cell's highest level, moved by r²SCAN's step from its k-point to the true top, and the gap of 1.2 eV is DD-RSH-CAM's by our DFT code. These values leave out spin–orbit coupling, which narrows the ground state's gap by 0.06 eV. DD-RSH-CAM's share of exact exchange falls from 100% at short range to 8% at long range, which is the inverse of the crystal's electronic permittivity, and is half way between at 0.4 Å.", "As the Fermi level rises through the gap, the defect's charge goes from 0 to −1. (0/−1) is shallow: no deeper state of its hole was found, and a hydrogen-like model with a calculated band mass of 0.3 free-electron masses binds it by roughly 0.021 eV. No positive state was found to be stable in the gap.", "Counting from the valence-band top, the study from r²SCAN's energies, in HSE06's gap of 1.1 eV, has (0/−1) shallow, about 0.021 eV from the valence-band top by a hydrogen-like model.", "At a charge of −1, it has 2 P at 2.41 Å and 2 As at 2.47 Å, where Zn had 2 P at 2.38 Å and 2 As at 2.46 Å.", "In DD-RSH-CAM some of the charge is in a band at a charge of 0, so that state is left out.", "These further numbers aren't settled. A state at a charge of 0 isn't counted, since some of the charge is in a band. If it is counted, then by DD-RSH-CAM's own states, at 0 and −1, (0/−1) lies 0.16 eV above the valence-band top. The energy of so spread a hole depends on the cell. At its one k-point, the perfect crystal's highest filled level lies 0.15 eV below the valence-band top, and the hole gains up to 0.15 eV by exchange with itself.", "The remaining notes are on the crystal's structure and ground state.", "At its size, the gap in r²SCAN is typically 20 to 40% too narrow, by our tests, and can be under half the real one."]}, "run_times": {"this_property": ["Our DFT code, r²SCAN DFPT permittivity and Born charges with their ground state (8 atoms, 200 k-points, further k-points of its own for the field's response): 98 s on 16 vCPUs (AMD EPYC).", "Our DFT code, RPA@r²SCAN dielectric matrix at one q-point with its ground state (8 atoms, 4 k-points, 797 empty bands, 150 eV screening cutoff): 15 s on 16 vCPUs (AMD EPYC).", "Our DFT code, DD-RSH-CAM single point (8 atoms, 75 k-points): 64 s on 16 vCPUs (AMD EPYC).", "Our DFT code, DD-RSH-CAM's screened stand-in single point with band energies (8 atoms, 75 k-points, bands at 1 k-point): 81 s on 16 vCPUs (AMD EPYC).", "Our DFT code, r²SCAN single point (8 atoms, 48 k-points): 7 s on 4 vCPUs (AMD EPYC).", "Our DFT code, HSE06 single point with band energies (8 atoms, 75 k-points, bands at 1 k-point): 56 s on 16 vCPUs (AMD EPYC).", "Our DFT code, r²SCAN single point with band energies (8 atoms, 5×5×5 k-mesh, bands at 4 k-points): 12 s on 4 vCPUs (AMD EPYC).", "Our DFT code, r²SCAN DFPT Γ-point phonons, permittivity and Born charges with their ground state (8 atoms, 200 k-points, further k-points of its own for the field's response): 6.9 min on 16 vCPUs (AMD EPYC).", "pydefect, finite-size charge corrections, 8 runs: 2 to 3 s each on 4 vCPUs, summing to 19 s.", "Its runs, timed or not, include those on the perfect crystal, and the semilocal search for the defect's structures."]}}